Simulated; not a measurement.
{"material": "CuPd(110) on TiN(110) (rock salt structure)", "family": "metal films on conducting carbides and nitrides", "design": {"metal": "CuPd(110)", "substrate": "TiN(110)"}, "interface": "CuPd(110) on TiN(110) (rock salt structure)", "metal_structure": "caesium chloride", "model": "A clean film on a clean face, at 0 K. It is strained to a common cell with at least six of its atoms to a layer, and never to a smaller one or a multiple of that, even where the two lattices match, so it usually meets the face at many different sites. The work of adhesion is the work to part them, or twice the metal's surface energy if that is less. The contact angle follows from it by the Young–Dupré equation.", "method": "r²SCAN+rVV10 with PAW at 450 eV, in the DFT code. The learned potential PET-MAD searched for the face's reconstruction and the film's placing, and DFT relaxed the lowest that it found, with the ceramic's lower half held and the film's outer layers rigid. There is no dipole correction. Each material's crystal and surface energy, and an insulator's band edges, were calculated once beforehand, and aren't among this design's timed runs.", "check_against_measurements": {"summary": "The work of adhesion was compared with published wetting, mostly read at second hand (Samsonov 1980, Xiao 1996, Nicholas 1998, Frage 2002, and others). Nearly all is of liquid drops, whose works were divided by 0.78, the median ratio of the liquids' measured tensions to the calculated surface energies. Only six pairs on these crystals were scored, too few for a verdict. Changes between Ag, Cu, Co and Ni on TiN were 0.89 J/m² off, against 1.68 for predicting none. The one change of substrate was 2.7 J/m² off, against a single doubtful angle for Co on ZrN, so the least change is supported only for a change of metal. On TiN and TiC, Ag, Cu, Co and Sn came out 0.5 to 1.2 J/m² too high. Pairs that reacted in the laboratory or were disputed were left out, though some are allowed here, such as Co on TiC. The angle was not scored, and the height is unchecked. Those six are all on the rock salt structure. Two that were found later, Cu on Mo₂C and Ag on Ti₂SnC, were missed by 0.1 and 0.2 J/m². The second was calculated to wet fully, so its value is just twice silver's surface energy. The other structures are unchecked, as are films of Sb, Bi and compounds.", "properties": {"work of adhesion": {"bar": "missed, with an error in a change of 1.30 J/m² where at most 0.45 was allowed, on 4 independent changes where 8 were needed", "least_change_taken_as_resolved": "1.5 J/m²"}}}, "warnings": ["The film is perfectly ordered, and none of its elements is let gather at a face. Its contact angle is only formal."], "work_of_adhesion_J_per_m2": 3.29, "work_to_part_J_per_m2": 3.29, "work_to_part_before_sides_relax_J_per_m2": 3.66, "work_to_part_by_PET_MAD_J_per_m2": 2.91, "given_back_as_sides_relax_J_per_m2": {"film": 0.19, "ceramic": 0.18}, "contact_angle_degrees": 47, "metal_surface_energy_J_per_m2": 1.95, "ceramic_surface_energy_mean_of_both_faces_J_per_m2": 3.23, "first_layer_above_highest_ceramic_atom_angstrom": 2.09, "first_layer_to_nearest_ceramic_atom": {"Cu–Ti": {"least_angstrom": 2.69, "mean_angstrom": 2.7, "film_atoms": 3, "film_atoms_near_the_least": 3, "near_means_within_angstrom": 0.35}, "Cu–N": {"least_angstrom": 1.99, "mean_angstrom": 2.48, "film_atoms": 3, "film_atoms_near_the_least": 2, "near_means_within_angstrom": 0.35}, "Pd–Ti": {"least_angstrom": 2.54, "mean_angstrom": 2.68, "film_atoms": 3, "film_atoms_near_the_least": 2, "near_means_within_angstrom": 0.35}, "Pd–N": {"least_angstrom": 2.12, "mean_angstrom": 2.77, "film_atoms": 3, "film_atoms_near_the_least": 1, "near_means_within_angstrom": 0.35}}, "in_the_top_angstrom_of_a_cell_of_the_bare_face": "1 N and 1 Ti", "area_angstrom2": 37.9, "film_principal_strains": [0.0073, 0.0073], "angle_as_laid_between_film_shortest_in_plane_bond_and_face_shortest_repeat_degrees": 15.8, "k_mesh": [5, 4, 1], "crystals": ["CuPd is indexed in Pm-3m, with a = 2.966 Å, as DFT relaxed it. It started from the Crystallography Open Database's entry 9008813, which PET-MAD relaxed first."], "structure_relaxed_by_PET_MAD": {"cell_angstrom": [[2.988, 4.225, 0.0], [-5.975, 4.225, 0.0], [0.0, 0.0, 26.873]], "elements": ["Ti", "Ti", "Ti", "N", "N", "N", "Ti", "Ti", "Ti", "N", "N", "N", "Ti", "Ti", "Ti", "N", "N", "N", "Ti", "Ti", "Ti", "N", "N", "N", "Ti", "Ti", "Ti", "N", "N", "N", "Ti", "Ti", "Ti", "N", "N", "N", "Pd", "Pd", "Pd", "Cu", "Cu", "Cu", "Pd", "Pd", "Pd", "Cu", "Cu", "Cu", "Pd", "Pd", "Pd", "Cu", "Cu", "Cu", "Pd", "Pd", "Pd", "Cu", "Cu", "Cu"], "positions_angstrom": [[-1.494, 6.337, 5.639], [-4.482, 6.337, 5.639], [-1.494, 2.112, 5.639], [-1.494, 4.226, 5.5], [-4.482, 4.226, 5.5], [1.494, 4.226, 5.5], [-2.988, 4.225, 6.86], [2.987, 4.225, 6.86], [-0.001, 4.225, 6.86], [-2.988, 6.338, 6.949], [-0.0, 2.112, 6.949], [-0.0, 6.338, 6.949], [-1.494, 6.338, 8.447], [1.494, 2.113, 8.447], [-1.494, 2.113, 8.447], [-1.494, 4.225, 8.447], [-4.482, 4.225, 8.447], [1.494, 4.225, 8.447], [-2.989, 4.225, 9.96], [-0.003, 0.002, 9.956], [-0.004, 4.229, 9.959], [-2.992, 6.339, 9.945], [0.005, 2.114, 9.944], [-2.988, 2.114, 9.941], [-1.506, 6.336, 11.489], [1.492, 2.114, 11.514], [-1.487, 2.116, 11.487], [-1.496, 4.224, 11.476], [-4.48, 4.223, 11.483], [1.489, 4.226, 11.482], [-2.991, 4.203, 12.901], [-2.99, 8.452, 12.899], [-0.001, 4.246, 12.895], [-2.982, 6.356, 12.851], [-0.005, 2.1, 12.85], [-2.988, 2.114, 12.832], [-1.661, 12.387, 15.094], [-5.971, 10.584, 15.015], [-7.305, 12.993, 15.095], [-3.283, 10.424, 14.817], [-4.476, 12.696, 15.154], [-5.682, 14.953, 14.817], [-2.991, 8.469, 17.207], [-3.952, 11.241, 17.169], [-5.018, 14.142, 17.17], [-2.551, 13.429, 17.209], [-6.418, 11.954, 17.21], [-7.471, 14.806, 17.038], [-2.001, 11.986, 19.276], [-5.985, 10.578, 19.276], [-6.981, 13.394, 19.276], [-3.495, 9.873, 19.276], [-4.491, 12.69, 19.276], [-5.487, 15.507, 19.276], [-2.997, 8.465, 21.373], [-3.993, 11.282, 21.373], [-4.989, 14.099, 21.373], [-2.499, 13.394, 21.373], [-6.483, 11.986, 21.373], [-7.478, 14.803, 21.373]]}, "structure_relaxed_by_DFT": {"cell_angstrom": [[2.988, 4.225, 0.0], [-5.975, 4.225, 0.0], [0.0, 0.0, 26.873]], "elements": ["Ti", "Ti", "Ti", "N", "N", "N", "Ti", "Ti", "Ti", "N", "N", "N", "Ti", "Ti", "Ti", "N", "N", "N", "Ti", "Ti", "Ti", "N", "N", "N", "Ti", "Ti", "Ti", "N", "N", "N", "Ti", "Ti", "Ti", "N", "N", "N", "Pd", "Pd", "Pd", "Cu", "Cu", "Cu", "Pd", "Pd", "Pd", "Cu", "Cu", "Cu", "Pd", "Pd", "Pd", "Cu", "Cu", "Cu", "Pd", "Pd", "Pd", "Cu", "Cu", "Cu"], "positions_angstrom": [[-1.494, 6.337, 5.639], [-4.482, 6.337, 5.639], [-1.494, 2.112, 5.639], [-1.494, 4.226, 5.5], [-4.482, 4.226, 5.5], [1.494, 4.226, 5.5], [-2.988, 4.225, 6.86], [2.987, 4.225, 6.86], [-0.001, 4.225, 6.86], [-2.988, 6.338, 6.949], [-0.0, 2.112, 6.949], [-0.0, 6.338, 6.949], [-1.494, 6.338, 8.447], [1.494, 2.113, 8.447], [-1.494, 2.113, 8.447], [-1.494, 4.225, 8.447], [-4.482, 4.225, 8.447], [1.494, 4.225, 8.447], [-2.991, 4.226, 9.973], [-0.002, -0.0, 9.973], [0.001, 4.224, 9.973], [-2.992, 6.338, 9.943], [0.001, 2.112, 9.943], [-2.989, 2.112, 9.933], [-1.501, 6.336, 11.474], [1.49, 2.114, 11.492], [-1.494, 2.116, 11.474], [-1.496, 4.226, 11.462], [-4.482, 4.228, 11.464], [1.488, 4.225, 11.464], [-3.001, 4.208, 12.866], [-2.992, 8.452, 12.877], [0.006, 4.245, 12.871], [-2.985, 6.357, 12.846], [-0.008, 2.096, 12.847], [-2.991, 2.114, 12.827], [-1.765, 12.315, 15.068], [-5.982, 10.564, 14.951], [-7.209, 13.045, 15.064], [-3.341, 10.318, 14.794], [-4.492, 12.679, 15.117], [-5.632, 15.044, 14.793], [-2.992, 8.459, 17.094], [-3.948, 11.243, 17.101], [-5.023, 14.126, 17.101], [-2.549, 13.435, 17.148], [-6.423, 11.933, 17.147], [-7.473, 14.795, 17.018], [-1.995, 11.982, 19.185], [-5.979, 10.574, 19.185], [-6.975, 13.39, 19.185], [-3.489, 9.869, 19.185], [-4.485, 12.686, 19.185], [-5.481, 15.503, 19.185], [-2.991, 8.461, 21.282], [-3.987, 11.278, 21.282], [-4.983, 14.094, 21.282], [-2.493, 13.39, 21.282], [-6.477, 11.982, 21.282], [-7.473, 14.799, 21.282]]}, "run_times": ["search of a film's placings with PET-MAD (60 atoms): 41 s on 16 vCPUs (AMD EPYC).", "r²SCAN+rVV10 relaxation of a slab, 5 runs (24 to 60 atoms): 40 to 134 s each on 16 vCPUs (AMD EPYC)."]}